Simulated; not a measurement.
{"formula": "FeNi2", "space_group": "C2/m", "property": "magnetocrystalline anisotropy and orbital moments", "method": {"name": "r²SCAN with spin–orbit coupling, in the projected form, by second variation, summed by tetrahedra", "program": "dft", "known_error": "On 20 ferromagnetic metals in our tests, given their measured structures and orders, it had the measured easy direction for 16 and the anisotropy constant within a factor of two for 10, but another order can reverse its sign. r²SCAN has no unique form for spins that can tilt. On 60 random magnets with small cells, in the DFT code but with smearing, older PAW data and coarser k-meshes, the spin–orbit part in its multicollinear form, which we trust less, differed from the projected form's by a median of 21%, and had the other sign for 6. In the projected form, second variation came within 10% of self-consistent runs for 56 of the 58 of those that had both."}, "notes": ["The anisotropy field is 2K/M, the magnetic hardness is √(K/μ₀M²), and the bound on the energy product is for a coercivity as large as that field.", "The anisotropy is for 0 K, and includes the dipolar energy. We haven't tested the orbital moments against measurements.", "An element's sites are numbered as they come in the structure.", "The remaining notes are on the crystal's structure and ground state.", "r²SCAN puts the magnetic metals Cr, Fe and Co too low in energy beside many of their compounds, so one that has been made can seem unstable, most of all where that element is among its competing phases.", "r²SCAN can give a metal moments that are too large, or that the real one lacks, and can choose the wrong order."], "structure": {"cell": {"a": 7.839, "b": 3.545, "c": 4.971, "beta": 106.89}, "sites": [["Fe", "4i", 0.3406, 0, 0.1814], ["Ni", "2a", 0, 0, 0], ["Ni", "2c", 0, 0, 0.5], ["Ni", "4i", 0.3319, 0, 0.6742]], "relaxed_in": "r²SCAN", "starting_structure": "a calculated one from the Alexandria database"}, "values": {"anisotropy_constant_MJ_per_m3": 0.092, "anisotropy_energy_meV_per_magnetic_atom": 0.0063, "easy_axis": "[0.64 0 1]", "hard_axis": "[−0.62 0 1]", "direction_is_clear_of_the_k_point_error": true, "anisotropy_field_T": 0.15, "magnetic_hardness_parameter": 0.22, "bound_on_the_energy_product_kJ_per_m3": 167, "spin_magnetisation_T": 1.58, "orbital_moments_μB": {"spins along [0.64 0 1]": {"Fe": 0.053, "Ni1": 0.042, "Ni2": 0.054, "Ni3": 0.045}, "spins along b": {"Fe": 0.055, "Ni1": 0.043, "Ni2": 0.048, "Ni3": 0.044}}}, "measured": ["Measured on FeNi2 (alloy, Fm-3m): saturation moment per atom 1.444 μB (2 K, SQUID)."], "ground_state": {"method": "r²SCAN", "program": "dft", "energy_above_hull_meV_per_atom": 23, "magnetic_order": "ferromagnetic"}, "notes_on_the_results": {"notes": ["Spin–orbit coupling is added to the collinear state by second variation. In r²SCAN the spin moments within atomic spheres are Fe 3.12, Ni1 0.84, Ni2 0.77, Ni3 0.80 μB. The magnetic atoms are taken to be those of Fe, Ni1, Ni2 and Ni3.", "The easiest direction is [0.64 0 1]. Spins along b cost 0.0063 meV per magnetic atom more, and along [−0.62 0 1], the hardest, 0.0286. The barrier between the first two is K = 0.092 MJ/m³, to within about 0.015 from the k-points and how they are summed.", "In meV per magnetic atom, the energy along b less that along [0.64 0 1] is made of +0.0066 from spin–orbit coupling in second variation with smearing, +0.0004 from removing the smearing and −0.0006 from the dipolar fields between the atoms (without a sample's shape). Half the change in each element's spin–orbit energy is Fe −0.0084, Ni +0.0147. That splits what two elements cause together equally between them, and would add up to the first part if second order were exact.", "Orbital moments are means over a site's atoms, projected on orthogonalised (Löwdin) atomic orbitals, in second variation, and positive where parallel to the atom's spin.", "The dipolar part is summed over the spin density of the run without spin–orbit coupling. It leaves out each atom's field on itself, taking an atom to be all the points that lie nearest to it.", "In its projected form, r²SCAN sees the spin density only along the direction that is being tested, so a tilt of the spins away from that direction has no exchange field.", "The finest k-mesh has 4,608 points. The directions' energies are summed on it by tetrahedra, which have no smearing but converge more slowly with the k-mesh. The density, the spin and orbital moments and the elements' shares have a Gaussian smearing of 0.1 eV. The PAW data and the cutoff, of 561 eV, are the defaults of the DFT code.", "The remaining notes are on the crystal's structure and ground state.", "Another structure of this formula, one from Alexandria in space group I4_1/amd, lies 8 meV per atom below the crystal."]}, "run_times": {"this_property": ["r²SCAN single point (6 atoms, 576 k-points, spin-polarised): 68 s on 4 vCPUs (Intel Xeon).", "NumPy and SciPy, dipolar sum over the spin density: 6 s on 4 vCPUs (Intel Xeon).", "r²SCAN single point with force-theorem magnetic anisotropy, continued from the converged state (6 atoms, 576 k-points, 4,608-point k-mesh for the non-self-consistent bands, spin-polarised): 11 min on 4 vCPUs (Intel Xeon).", "Together these used 47 vCPU-minutes."]}}